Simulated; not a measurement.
{"formula": "Ca2RuZn2", "space_group": "Immm", "property": "electric field gradients and quadrupole couplings", "method": {"name": "r²SCAN", "program": "dft", "known_error": "In our tests on 74 crystals, 83 quadrupole couplings of various elements lay typically 10% from the measured ones, and within 25% four times in five, though small ones can be far off."}, "notes": ["The gradients are for atoms at rest. Vzz is the tensor's principal value of largest size. A coupling is the size of eQVzz/h, for the isotope's tabulated quadrupole moment Q (Stone, IAEA, INDC(NDS)-0833, 2021)."], "caution": "Some of these results are doubtful; see the notes after them.", "values": {"sites": {"Ca": {"Vzz_1e21_V_per_m2": -2.2, "asymmetry": 0.92, "isotope": "43Ca", "quadrupole_coupling_size_MHz": 2.17, "highest_NQR_line_MHz": 0.423}, "Ru": {"Vzz_1e21_V_per_m2": 5.83, "asymmetry": 0.27, "isotope": "101Ru", "quadrupole_coupling_size_MHz": 64.8, "highest_NQR_line_MHz": 19.2}, "Zn": {"Vzz_1e21_V_per_m2": 5.84, "asymmetry": 0.96, "Vzz_axis": "along c", "isotope": "67Zn", "quadrupole_coupling_size_MHz": 17.2, "highest_NQR_line_MHz": 4.59}}}, "structure": {"cell": {"a": 4.175, "b": 5.704, "c": 9.051}, "sites": [["Ca", "4i", 0, 0, 0.3021], ["Ru", "2b", 0, 0.5, 0.5], ["Zn", "4g", 0, 0.2409, 0]], "relaxed_in": "r²SCAN", "starting_structure": "a calculated one from the Alexandria database"}, "ground_state": {"method": "r²SCAN", "program": "dft", "energy_above_hull_meV_per_atom": 69, "magnetic_order": "none"}, "notes_on_the_results": {"notes": ["At Ca and Ru, a coarser mesh of k-points may change the gradient by up to a quarter, or by 0.04 × 10²¹ V/m² where it is small.", "Where the asymmetry is near 1, Vzz's sign and axis say little."]}, "run_times": {"this_property": ["r²SCAN single point with electric field gradients (5 atoms, 3,645 k-points): 15 s on 16 vCPUs (AMD EPYC).", "r²SCAN single point with electric field gradients (5 atoms, 1,944 k-points): 30 s on 4 vCPUs (AMD EPYC).", "Together these used 6.0 vCPU-minutes."]}}